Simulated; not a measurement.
{"formula": "LiBa2Pd4Bi3", "space_group": "P-4m2", "property": "optical response and colour of a metal", "method": {"name": "r²SCAN+rVV10", "program": "dft", "known_error": "In our tests on 21 metals, its reflectance near 633 nm missed the measured one by 4 percentage points in the median, but by 19 to 28 in copper, TiN and AuAl₂, and in an earlier test by 38 in VN."}, "notes": ["The spectrum is that of independent particles, without local fields or spin–orbit coupling. The free electrons' damping isn't calculated, but taken as 0.1 eV. The transitions between bands are smeared by 0.1 eV, and their lifetimes, which would smooth peaks and dips, are left out.", "A reflectance is a flat surface's at normal incidence, and the colour is that of its mirror reflection in daylight. They and ε are means over polarisations. The film is free-standing and has that mean ε, and the sunlight is AM1.5G. The sphere is far smaller than the wavelength, and a value for a range is a mean over photon energy. The dip is the lowest clear local minimum from 390 to 750 nm, and its place is only rough.", "The lowest plasmon is taken as the first energy at which ε₁ rises through zero with an ε₂ under 2, or under 5 if that zero is sharp. The strongest peak of energy loss can lie far higher. Over 8 eV ε₁ often grazes zero, so the plasmon can be many eV wide, and another zero could have counted. Its energy hasn't been tested against measurement."], "structure": {"cell": {"a": 4.766, "c": 10.943}, "sites": [["Li", "1a", 0, 0, 0], ["Ba", "2g", 0, 0.5, 0.2524], ["Pd", "1c", 0.5, 0.5, 0.5], ["Pd", "1d", 0, 0, 0.5], ["Pd", "2g", 0, 0.5, 0.8777], ["Bi", "1b", 0.5, 0.5, 0], ["Bi", "2g", 0, 0.5, 0.6273]], "relaxed_in": "r²SCAN+rVV10", "starting_structure": "a calculated one from the Alexandria database"}, "values": {"unscreened_plasma_energy_of_free_electrons_eV": 3.12, "least_unscreened_plasma_energy_over_polarisations_eV": 1.85, "polarisation_of_plasmon_and_onset": "across c", "lowest_plasmon_eV": 10.81, "interband_onset_eV": null, "reflectance_percent": {"450 nm": 39, "550 nm": 43, "633 nm": 49, "650 nm": 49}, "permittivity_at_633_nm": {"ε1": -1.7, "ε2": 10}, "dip_in_reflectance": {"wavelength_nm": 400, "reflectance_percent": 33}, "interband_ε2": {"0.5 eV": 46, "0.75 eV": 31, "1 eV": 23, "1.25 eV": 17, "1.5 eV": 14, "2 eV": 9.3, "3 eV": 7.6, "5 eV": 5.5}, "plasmonic_quality_−ε1/ε2_at_633_nm": 0.16, "colour_CIELAB": {"L*": 72, "a*": 4, "b*": 6, "C*": 7}, "sunlight_absorbed_by_an_opaque_piece_percent": 50, "daylight_through_a_10_nm_film_percent": 47, "width_of_hyperbolic_range_eV": 0.0, "absorption_of_a_small_sphere_in_water_um2_per_um3": {"400 to 700 nm": 22, "700 to 1350 nm": 9.0}, "mean_interband_ε2_from_800_to_2500_nm": 25}, "ground_state": {"method": "r²SCAN+rVV10", "program": "dft", "energy_above_hull_meV_per_atom": 11, "magnetic_order": "none"}, "notes_on_the_results": {"notes": ["The free electrons' plasma energy is 3.12 eV (3.6 across c and 1.8 along c). The plasmon is given for light polarised across c, where the crystal conducts best. That polarisation's ε₁ first rises through zero at 1.40 eV, but with an ε₂ of 9.8 that is too damped to count as a plasmon. The lowest zero that is sharp, or has little loss, is the plasmon at 10.81 eV. By axis, the lowest plasmons are: none under 8 eV (a zero at 1.40 eV is too damped) across c and 2.49 eV along c.", "Up to 8 eV, the mean ε₂ of the transitions between bands has a local peak of 11 at 2.6 eV. For light polarised across c, the ε₂ of the transitions between bands is already over 1 at 0.3 eV, the lowest energy that is looked at, so no onset is given. A clear window, in which it stays under 1 just above the plasmon, is looked for only where the plasmon lies under 5 eV.", "At 633 nm, by axis, ε is 2.7 + 11i across c and −10 + 9.3i along c. Depending on the polarisation, it reflects 39% across c and 70% along c, a contrast of 30 points by the unrounded values.", "Between 0.5 and 5 eV, a small sphere of it in water absorbs with its most prominent peak at 2.33 eV, where its cross-section for each volume is 32 μm² per μm³ and ε is −3.1 + 3.3i for the polarisation that absorbs most. By 5 eV that cross-section has risen further, to 60. The sphere's plasmon needs ε₁ near −3.5 and a small ε₂.", "From 1.40 eV to 2.48 eV, ε₁ is negative for one polarisation and positive for another, and that is the widest of several such stretches. But to count as hyperbolic it has to be larger in size than ε₂ in both, and no such range is 0.05 eV wide. Within that stretch it comes nearest at 2.28 eV, where ε is 6.7 + 8.9i across c and −4.1 + 3.6i along c."]}, "run_times": {"this_property": ["r²SCAN+rVV10 single point with independent-particle optics (10 atoms, 256 k-points, 128-point k-mesh for the optics, 172 bands, k·p interpolation between the k-points): 3.4 min on 4 vCPUs (Intel Xeon)."]}}